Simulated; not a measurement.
{"formula": "BaYCuSe3", "space_group": "Cmcm", "property": "core-level binding energy in X-ray photoemission", "of": {"line": "Y 3d5/2"}, "method": {"name": "HSE06 without the valence electrons' spin–orbit coupling, with a core electron taken out of one atom in a supercell of 36 atoms, and the valence electrons relaxed (ΔSCF)", "program": "dft", "known_error": "In our tests without moments, this calculation in HSE06 put 15 measured lines of elements past Ti too low by 0.4 to 2.8 eV, so only differences between one element's crystals should be set against measurements."}, "notes": ["The hole leaves the supercell charged. The DFT code adds 0.31 eV for its periodic images, with the electrons' permittivity of 6.2 to 7.0 that it gives in r²SCAN.", "Counted from the valence band's top, an energy tells as much of that top as of the atom's charge, and a spectrum that is counted from the Fermi level would lie higher.", "The energies are the calculation's own, with no measured line to set their scale. In the supercell, the DFT code's search for a lower state of the electrons was off. Satellites, vibrations and surfaces are left out.", "The remaining notes are on the crystal's structure and ground state.", "r²SCAN+rVV10 puts Cu's and Ag's filled d levels too high, so such a compound's gap is typically 0.6 to 1.1 eV too narrow, and can close."], "values": {"binding_energy_from_the_valence_band_top_eV": 155.59, "counted_from": "the valence band's top"}, "structure": {"cell": {"a": 4.148, "b": 13.908, "c": 10.591}, "sites": [["Ba", "4c", 0, 0.2538, 0.25], ["Y", "4a", 0, 0, 0], ["Cu", "4c", 0, 0.533, 0.25], ["Se", "4c", 0, 0.9321, 0.25], ["Se", "8f", 0, 0.3648, 0.5616]], "relaxed_in": "r²SCAN+rVV10", "starting_structure": "a calculated one from the Materials Project"}, "ground_state": {"method": "r²SCAN+rVV10", "program": "dft", "energy_above_hull_meV_per_atom": 0, "magnetic_order": "none"}, "notes_on_the_results": {"notes": ["The same calculation in plain r²SCAN gives 157.29 eV. Part of that difference is the core's own, and alike in all of the element's crystals."]}, "run_times": {"this_property": ["HSE06 single point (12 atoms, 24 k-points): 17 s on 16 vCPUs (AMD EPYC).", "r²SCAN DFPT permittivity and Born charges with their ground state (12 atoms, 120 k-points, further k-points of its own for the field's response): 46 s on 16 vCPUs (AMD EPYC).", "pydefect, image-charge correction: 2 s on 4 vCPUs (AMD EPYC).", "HSE06 ΔSCF core-level binding energy from a ground state and a spin-polarised core-hole run (36 atoms, 8 k-points): 15 min on 32 vCPUs (AMD EPYC).", "r²SCAN+rVV10 single point (12 atoms, 24 k-points): 10 s on 4 vCPUs (AMD EPYC).", "r²SCAN single point (12 atoms, 24 k-points): 9 s on 4 vCPUs (Intel Xeon).", "r²SCAN ΔSCF core-level binding energy from a ground state and a spin-polarised core-hole run (36 atoms, 8 k-points): 62 s on 16 vCPUs (AMD EPYC).", "Together these used 8.6 vCPU-hours."]}}